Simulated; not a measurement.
{"material": "amorphous Ge₂₇Ag₂₀Ga₁₉Se₃₄", "nominal_atomic_percent": {"Ag": 20.0, "Ga": 19.0, "Ge": 27.0, "Se": 34.0}, "how_its_cells_were_made": "The learned potential PET-MAD-S 1.6 cooled 6 melts of about 100 atoms (starting temperature 900 to 1000 K) at 7 to 8 K/ps, under 1 GPa and with its pressure corrected to DFT's, to 45% of their starting temperature, and then to 300 K in a few ps. VASP, in r²SCAN+rVV10 without spin, then relaxed each glass's atoms and volume at 0 K. The melts were cooled under a load, which was chosen to bring six trial glasses near their measured densities. So fast a quench leaves more disorder than a real glass has, and the composition may really crystallise or unmix.", "cell": "Number 4 of 6. One cell's values scatter about the glass's.", "atoms_in_the_cell": {"Ag": 21, "Ga": 19, "Ge": 28, "Se": 35}, "structure": {"method": "A learned potential's quench, last relaxed in r²SCAN+rVV10 by our DFT code.", "cubic_cell_side_angstrom": 13.282, "positions_angstrom": {"Ag": [[9.04, 7.36, 4.39], [9.67, 2.92, 7.56], [1.5, 0.48, 4.34], [4.18, 1.05, 11.21], [11.38, 10.63, 10.37], [2.22, 2.81, 12.08], [1.96, 12.37, 11.47], [3.86, 2.72, 9.08], [11.22, 8.15, 6.37], [9.11, 12.47, 4.12], [1.37, 6.53, 2.53], [2.8, 1.62, 6.5], [2.09, 0.45, 9.05], [10.85, 8.13, 9.23], [9.19, 9.89, 5.8], [10.89, 9.23, 3.67], [4.44, 11.38, 12.04], [4.99, 1.68, 1.4], [10.63, 5.63, 7.72], [12.83, 13.17, 10.27], [5.51, 5.38, 9.47]], "Ga": [[3.53, 12.57, 5.35], [3.29, 3.46, 1.86], [11.21, 2.41, 5.55], [3.2, 0.43, 0.19], [8.73, 7.59, 7.26], [7.15, 1.83, 7.67], [4.6, 5.73, 11.99], [8.27, 11.38, 9.23], [11.5, 12.33, 3.19], [12.53, 4.05, 1.45], [0.58, 4.23, 5.37], [0.98, 9.6, 5.83], [5.49, 8.87, 1.31], [2.82, 10.69, 2.78], [6.04, 9.06, 7.33], [11.13, 10.91, 7.21], [2.26, 9.98, 12.56], [1.13, 11.31, 8.99], [6.72, 5.36, 1.65]], "Ge": [[3.33, 6.57, 4.19], [0.07, 9.14, 9.47], [6.97, 7.91, 9.41], [0.16, 2.37, 9.34], [0.39, 6.02, 12.04], [8.8, 1.13, 5.82], [8.53, 10.18, 3.11], [1.4, 8.12, 11.24], [5.51, 1.96, 3.97], [9.17, 3.94, 12.77], [4.99, 9.19, 10.58], [5.57, 0.48, 9.0], [4.02, 12.36, 7.82], [11.01, 10.79, 12.93], [7.58, 3.37, 9.67], [11.25, 3.56, 9.47], [1.1, 3.8, 3.02], [4.59, 12.26, 2.03], [0.38, 11.01, 2.67], [10.14, 3.65, 1.72], [12.93, 0.41, 12.84], [5.57, 3.4, 11.21], [8.49, 5.73, 9.44], [9.02, 1.47, 2.51], [11.69, 5.83, 10.4], [6.81, 3.52, 0.04], [5.47, 7.31, 5.6], [4.82, 5.26, 7.06]], "Se": [[3.29, 10.05, 5.1], [7.51, 5.85, 5.97], [13.27, 10.07, 0.46], [7.26, 11.14, 7.02], [3.48, 7.22, 10.23], [6.24, 11.07, 0.69], [11.5, 4.95, 5.3], [6.33, 7.09, 13.16], [3.89, 9.99, 8.43], [5.14, 2.85, 6.41], [9.6, 6.09, 11.72], [0.38, 7.87, 7.41], [6.5, 8.65, 3.49], [12.81, 2.82, 12.58], [1.75, 4.11, 9.69], [2.44, 5.55, 6.29], [6.75, 12.58, 10.72], [0.2, 11.73, 6.65], [8.68, 9.32, 10.45], [9.03, 5.79, 2.2], [0.06, 8.7, 3.82], [9.79, 9.26, 1.15], [1.19, 0.29, 1.45], [2.71, 5.2, 0.08], [7.42, 1.23, 0.62], [9.58, 2.4, 10.92], [12.36, 1.38, 3.66], [5.82, 12.7, 4.22], [10.38, 12.67, 8.86], [0.23, 2.22, 6.83], [3.09, 8.72, 1.31], [7.82, 2.82, 4.25], [12.58, 6.49, 0.85], [4.93, 4.87, 3.25], [10.87, 12.98, 0.74]]}}, "density": {"method": "The volume that VASP's r²SCAN+rVV10 gave after the learned potential's quench.", "known_error": "It was about 4% under the measured density in 32 chalcogenide glasses and films.", "g_per_cm3": 5.94}, "thermal_conductivity": {"method": "Calculated by the harmonic theory of Allen and Feldman, in r²SCAN+rVV10 without spin, by our plane-wave PAW DFT code. That relaxed the cell's atoms again at its volume, to 0.003 eV/Å, and found its force constants by perturbation theory, at 420 eV and Γ. They were interpolated to 4×4×4 wavevectors. The long-ranged forces of the Born charges are left out in this cell, where the filled and empty levels at that k-point, which may be a defect's, lie within 0.5 eV, and the levels there are smeared by 0.05 eV. A mode's diffusivity sums its couplings to the others by the heat flux, and we gave that sum's delta function a Gaussian's standard deviation of 0.39 meV, which is four spacings of the lower half of the modes. The modes have Bose–Einstein statistics, and the structure is frozen at every temperature. Anharmonicity, the long free paths of sound waves, any electrons' heat and a film's interfaces are left out.", "known_error": "It usually reads low, and it failed its check on changes. For about 35 chalcogenide glasses and films at room temperature, it gave a median of about 0.75 of the measured value, and 0.6 to 1.15 for eight in ten. Most bulk selenides read about 0.7, as did Ge₂Sb₂Te₅, the best-measured film, while one laboratory's films and two Te-rich glasses mostly read high. It followed the changes among bulk Ge–Ga–Se glasses, but among like tellurides it did worse than assuming none. Other temperatures are unchecked, and many such glasses soften or crystallise below 600 K.", "at_300_k_w_per_m_k": 0.241, "along_x_y_and_z_at_300_k_w_per_m_k": [0.26, 0.21, 0.252], "by_temperature_w_per_m_k": {"100 K": 0.212, "150 K": 0.228, "200 K": 0.235, "250 K": 0.239, "300 K": 0.241, "400 K": 0.243, "500 K": 0.244, "600 K": 0.244}}, "run_times": ["r²SCAN+rVV10 relaxation, perturbation theory and Allen–Feldman sums in our DFT code (103 atoms): 3,577 s on 16 vCPUs (AMD EPYC)."]}